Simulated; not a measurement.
{"formula": "Rb4AsCl", "space_group": "I4_1/amd", "property": "band gap", "method": {"name": "HSE06, without phonons or spin–orbit coupling, but for the values that name the coupling", "program": "dft", "known_error": "In our tests on 27 semiconductors to which it gave under 1 eV, HSE06 missed the measured gap by 0.2 eV on average."}, "notes": ["Coordinates of k are in the reciprocal axes of the conventional cell."], "structure": {"origin_choice": 2, "cell": {"a": 7.951, "c": 16.263}, "sites": [["Rb", "16f", 0.2458, 0, 0], ["As", "4a", 0, 0.75, 0.125], ["Cl", "4b", 0, 0.25, 0.375]], "relaxed_in": "r²SCAN+rVV10", "starting_structure": "a calculated one from the Alexandria database"}, "values": {"band_gap_eV": 0.54, "gap_type": "indirect", "valence_top_at": "zone-boundary point k = (0, 0, 1)", "conduction_bottom_at": "Γ", "least_direct_gap_eV": 0.7, "least_direct_gap_at": "Γ", "band_gap_with_spin_orbit_eV": 0.54}, "ground_state": {"method": "r²SCAN+rVV10", "program": "dft", "energy_above_hull_meV_per_atom": 39, "band_gap_eV": 0.24, "magnetic_order": "none"}, "notes_on_the_results": {"notes": ["Spin–orbit coupling doesn't change the gap in r²SCAN on this structure, and so is taken not to change HSE06's.", "The remaining notes are on the crystal's structure and ground state.", "The crystal's relaxation began in space group C2/c with 12 atoms in the primitive cell, and ended within 0.03 Å of the higher symmetry of space group I4_1/amd."]}, "run_times": {"this_property": ["HSE06 single point with band energies, 2 runs (12 atoms, 32 k-points): 21 s (bands at 5 k-points) and 43 s (bands at 4 k-points) on 32 vCPUs (Intel Xeon).", "r²SCAN single point, 2 runs (12 atoms): 11 s (16 k-points) and 17 s (75 k-points) on 4 vCPUs (Intel Xeon).", "r²SCAN single point with band energies, 2 runs (12 atoms, 48 k-points): 8 s (bands at 40 k-points) and 19 s (bands at 110 k-points) on 16 vCPUs.", "r²SCAN+SOC single point with band energies (12 atoms, 32 k-points, with a search for the band edges over many further k-points): 21 s on 16 vCPUs (Intel Xeon).", "Together these used 49 vCPU-minutes.", "Of these, the runs added for a study of the band edges with spin–orbit coupling (methods run: r²SCAN, r²SCAN+SOC) used 15 vCPU-minutes.", "A calculation may also rest on runs that weren't added for it."]}}